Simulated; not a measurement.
{"formula": "LaYS3", "space_group": "Pnma", "property": "relaxed structure and formation energy", "method": {"name": "r²SCAN+rVV10", "program": "dft"}, "notes": ["A learned potential took the relaxation's first steps, and DFT finished it. No distortion of lower symmetry was looked for, except any that an order of spins or orbitals brings, so the crystal may be unstable against one.", "The hull is built from a list of measured and predicted phases of these elements, in the same method. Most of those were relaxed by a learned potential and then loosely by DFT, which in a few left the potential's cell as it was.", "In our tests the cohesive energies of 22 transition metals missed by 0.4 eV per atom on average, and a compound carries its elements' errors in proportion.", "A label such as S1 counts that element's sites, in the structure's order.", "The gap in r²SCAN+rVV10 is typically 20 to 30% too narrow, by our tests."], "values": {"formation_energy_eV_per_atom": -2.475, "energy_above_hull_meV_per_atom": 26, "cohesive_energy_eV_per_atom": 6.04, "band_gap_eV": 2.64, "gap_is_direct": true, "least_direct_gap_eV": 2.64, "density_g_per_cm3": 4.29, "volume_Å3_per_atom": 25.06, "magnetic_order": "none", "dimensions_of_bonding": 3, "is_polar": false, "nearest_neighbours_Å": {"Y–S": 2.68, "La–S": 2.87}, "neighbours": {"La": "8 S (6 at 2.87 to 3.11 and 2 at 3.58 Å) [1 more S at 4.25 Å]", "Y": "6 S (2 at 2.68 and 4 at 2.71 Å) [YS₆ octahedron]", "S1": "2 Y at 2.71 Å and 2 La at 2.87 and 2.89 Å", "S2": "2 Y at 2.68 and 2.71 Å and 3 La (1 at 2.90, 1 at 3.11 and 1 at 3.58 Å)"}, "shortest_distances_of_other_pairs_Å": {"La–Y": 3.93}, "lowest_mixture_of_other_formulas": [{"formula": "LaY3S6", "space_group": "P2_1/m", "share_of_atoms": 0.667, "formation_energy_eV_per_atom": -2.474, "structure_is_from": "the Materials Project"}, {"formula": "La2S3", "space_group": "Pnma", "share_of_atoms": 0.333, "formation_energy_eV_per_atom": -2.538, "structure_is_from": "the Materials Project"}], "energy_above_that_mixture_meV_per_atom": 20}, "measured": ["Measured on LaS3Y (P21/m): band gap 2.0 eV (at an unstated temperature)."], "structure": {"cell": {"a": 7.423, "b": 9.981, "c": 6.764}, "sites": [["La", "4c", 0.0918, 0.25, 0.4653], ["Y", "4a", 0, 0, 0], ["S", "4c", 0.4458, 0.25, 0.6426], ["S", "8d", 0.1869, 0.5704, 0.6777]], "relaxed_in": "r²SCAN+rVV10", "before_relaxation": {"source": "a guess, made by putting other elements into another crystal's structure, and relaxing or resizing it with learned potentials", "space_group": "Pnma", "cell": {"a": 7.44, "b": 10.034, "c": 6.806}, "sites": [["La", "4c", 0.0903, 0.25, 0.4663], ["Y", "4a", 0, 0, 0], ["S", "4c", 0.4429, 0.25, 0.6433], ["S", "8d", 0.188, 0.5707, 0.679]]}}, "notes_on_the_results": {"notes": ["Through its 8 S, La shares faces with 2 Y, edges with 4 La and 4 Y, and corners with 6 La and 2 Y. Through its 6 S, Y shares faces with 2 La, edges with 4 La, and corners with 2 La and 6 Y (Y–S–Y 135 to 138°).", "The formation energy is relative to double hcp La, hcp Y (ferromagnetic in r²SCAN+rVV10, unlike the real metal; the moments lower that metal by about 40 meV per Y atom) and orthorhombic S₈.", "The crystal lies 26 meV per atom above another structure of this formula, one from the Materials Project in space group P2_1/m. That structure has a formation energy of −2.501 eV per atom and 23.7 Å³ per atom, and is listed with 40 atoms in its primitive cell. On its own mesh of k-points, that structure's gap is 1.0 eV in r²SCAN+rVV10. The Materials Project or the COD lists a sample in that space group.", "The relaxed crystal is itself among the listed phases, one built by analogy with a form of LaLuS₃.", "No moments survive from a start with parallel spins.", "The band gap is direct, at Γ."], "on_the_method": {"known_error": "On compounds with a large volume per atom in our tests, it missed measured formation enthalpies by 0.06 eV per atom and volumes by 1.7% on average. Its competing phases and elements may have used any of our builds. Put on one zero, their energies agreed within 0.13 meV per atom in nine of ten, but about one magnetic run in fifty ended in another state."}}, "run_times": {"relaxation_and_ground_state": ["The learned potential PET-MAD, first guess at the structure, which DFT may not use (20 atoms): 13 s on 4 vCPUs (AMD EPYC).", "r²SCAN+rVV10 single point (20 atoms, 24 k-points, spin-polarised): 27 s on 4 vCPUs (AMD EPYC).", "r²SCAN+rVV10 single point (20 atoms, 90 k-points): 10 s on 16 vCPUs (AMD EPYC).", "r²SCAN+rVV10 relaxation (20 atoms, 24 k-points, 5 steps): 12 s on 16 vCPUs (AMD EPYC).", "r²SCAN+rVV10 single point with band energies (20 atoms, 24 k-points, bands at 42 k-points): 16 s on 16 vCPUs (AMD EPYC).", "r²SCAN+rVV10 single point with band energies (20 atoms, 24 k-points, bands at 4 k-points): 16 s on 4 vCPUs (AMD EPYC).", "Together these used 14 vCPU-minutes."]}}